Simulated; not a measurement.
{"formula": "CaSiN2", "space_group": "Pbca", "property": "point defect", "of": {"defect": "N vacancy", "site": ["N", "8c", 0.1953, 0.5732, 0.4091]}, "method": {"name": "HSE06 supercell at one k-point, with the atoms held where r²SCAN left them after a search in PBEsol, and corrected for its size", "program": "VASP 6.6.1, with our DFT code for the band gap and the permittivities, and pydefect 0.10.1 for the correction", "known_error": "Seven anion vacancies' levels were 0.5 eV from measured ones on average."}, "notes": ["The remaining notes are on the crystal's structure and ground state.", "A real form can lie above another if it is made at high pressure or temperature. DFT can also misrank two forms, as r²SCAN puts rutile above anatase, and hcp Co above bcc.", "The gap in r²SCAN is typically 20 to 30% too narrow, by our tests."], "caution": "Some of these results are doubtful; see the notes after them.", "values": {"host_band_gap_eV": 4.75, "stable_charges": [3, 1, -1], "further_charges_may_be_stable": true, "transition_levels": [{"charges": "+3/+1", "above_valence_band_eV": 1.32, "below_conduction_band_eV": 3.42}, {"charges": "+1/-1", "above_valence_band_eV": 3.5, "below_conduction_band_eV": 1.24}]}, "structure": {"cell": {"a": 5.121, "b": 10.196, "c": 14.788}, "sites": [["Ca", "8c", 0.1521, 0.2257, 0.1875], ["Ca", "8c", 0.241, 0.509, 0.5651], ["Si", "8c", 0.1837, 0.23, 0.4373], ["Si", "8c", 0.2272, 0.5163, 0.812], ["N", "8c", 0.0949, 0.5232, 0.2156], ["N", "8c", 0.1486, 0.7231, 0.0354], ["N", "8c", 0.1953, 0.5732, 0.4091], ["N", "8c", 0.2234, 0.1799, 0.8382]], "relaxed_in": "r²SCAN", "starting_structure": "a measured one from the Crystallography Open Database"}, "ground_state": {"method": "r²SCAN", "program": "our DFT code", "energy_above_hull_meV_per_atom": 14, "magnetic_order": "none"}, "notes_on_the_results": {"notes": ["Charges from +3 to −1 were calculated, in a supercell of 128 atoms whose images lie 10.2 Å apart. There, at one mean-value k-point, away from Γ, VASP relaxed 16 defect structures with PBEsol, and then, with r²SCAN, the best at each charge that the defect held. A relaxation stops, often at its first step in the second functional, once it is predicted to gain under 4 meV more in the first or 8 meV in the second, and that gain is counted. One that runs out of steps may have up to 50 meV left. The size correction (after Kumagai and Oba) uses a static permittivity of 10.9 to 17.4 by axis. Of three sites it is on the one that is lowest at a charge of +3, by 0.05 and 0.45 eV in PBEsol. Its other charges were started only there, and on another site its levels may differ. Of the four sites that N has, only three were calculated.", "VASP then ran HSE06 on five of the defect's structures and on the perfect cell, with the atoms held. Those are the states that were stable in r²SCAN or might become so, and the hybrid hasn't tested any other charge. The valence-band top is the perfect cell's highest level, moved by r²SCAN's step from its k-point to the true top, and the gap of 4.7 eV is HSE06's by our DFT code.", "As the Fermi level rises through the gap, the defect's charge seems to go from +3 to +1, then −1. (+3/+1) lies 1.32 eV above the valence-band top and 3.42 eV below the conduction-band bottom. It takes more than one electron at once (negative U), and there the charge +2 lies 0.16 eV higher. (+1/−1) lies 3.50 eV above the valence-band top and 1.24 eV below the conduction-band bottom. It takes more than one electron at once, but there the charge 0 lies 0.02 eV higher, so near that a negative U isn't shown.", "Counting from the valence-band top, the study from r²SCAN's energies, in the same gap, has (+3/+1) at 1.34 eV; (+1/0) at 3.50 eV; (0/−1) at 3.55 eV.", "At a charge of +3, its 2 nearest Si (at first 1.76 Å away) move about 0.4 Å outwards. At a charge of +1, its 2 nearest Si (at first 1.76 Å away) move about 0.05 Å inwards. At a charge of −1, its 2 nearest Si (at first 1.76 Å away) move about 0.05 Å outwards.", "The study in r²SCAN has these doubts, which the hybrid hasn't tested. With the Fermi level at the conduction-band bottom, Si on N's site and a distant vacancy of Si together cost 2.4 eV less, so there this vacancy may turn into such a pair. A separate search, for the crystal's doping limits, found this defect lower, with a formation energy at the valence-band top of 6.21 eV at a charge of −1, 10.83 eV at −2 and 15.78 eV at −3, though perhaps on another site. So a stable charge or a level may be missing or wrong here.", "HSE06 often makes so wide a gap too narrow, by a few tenths of an eV or, in the widest, by over 2 eV, so levels may lie further from one edge or both than is given, and one just inside the true gap may be missed.", "The remaining notes are on the crystal's structure and ground state.", "The crystal lies 14 meV per atom above another structure of this formula, one from our own calculations in space group P2_12_12_1."]}, "run_times": {"this_property": ["Our DFT code, r²SCAN single point (64 atoms, 16 k-points): 15 s on 16 vCPUs (AMD EPYC).", "Our DFT code, HSE06 single point with band energies (64 atoms, 8 k-points, bands at 1 k-point): 3.4 min on 32 vCPUs (AMD EPYC).", "Our DFT code, r²SCAN single point with band energies (64 atoms, 30 k-points, bands at 4 k-points): 25 s on 16 vCPUs (AMD EPYC).", "Our DFT code, r²SCAN DFPT Γ-point phonons, permittivity and Born charges with their ground state (64 atoms, 16 k-points, further k-points of its own for the field's response): 5.7 min on 16 vCPUs (AMD EPYC).", "pydefect, finite-size charge corrections, 21 runs: 2 to 4 s each on 4 vCPUs, summing to 58 s.", "Its runs, timed or not, include those on the perfect crystal, and the semilocal search for the defect's structures."]}}